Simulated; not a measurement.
{"formula": "FeP3O9", "space_group": "Cc", "property": "electronic permittivity and Born charges", "method": {"name": "HSE06 perturbation theory, with the ions held, on the structure from r²SCAN+U (U = 2.5 eV on Fe), in its magnetic order", "program": "dft", "known_error": "In our tests of HSE06 on 15 magnetic insulators, beside four in which it gave no value or didn't finish, the electronic permittivity was typically 6% from the measured one, and no crystal's mean error was much over 10%, except in two compounds of Eu, whose values were 20 and 51% too high."}, "notes": ["The indices and the reflectance, at normal incidence, hold well below the gap and above the vibrations, and the polarisability is by Clausius and Mossotti's relation. A single permittivity is a mean over directions, and the single index and the reflectance follow from the mean electronic permittivity. The principal indices are listed lowest first, and the birefringence is their spread.", "Tensors have x along a and y in the plane of a and b, and a Born tensor is that of the atom at its site's listed position, with a row for each direction of the field. An element's sites are numbered in the structure's order.", "The structure's stability wasn't tested in HSE06.", "The remaining notes are on the crystal's structure and ground state.", "In our tests on oxides, the gap in r²SCAN with a U missed measured ones by 0.5 eV on average, and was about as often too wide as too narrow.", "r²SCAN+U can choose the wrong magnetic order, or give one to a crystal that really has none."], "values": {"electronic_permittivity": 2.82, "refractive_index": 1.68, "principal_refractive_indices": [1.673, 1.673, 1.692], "birefringence": 0.019, "reflectance_below_the_gap": 0.064, "electronic_polarisability_Å3_per_formula_unit": 14.4, "electronic_permittivity_tensor": [[2.86, 0, -0.02], [0, 2.8, 0], [-0.02, 0, 2.81]], "born_charges_e": [{"site": "Fe1", "mean": 4.06, "tensor": [[4.15, -0.22, -0.51], [-0.06, 4.0, -0.13], [0.59, 0.36, 4.02]]}, {"site": "Fe2", "mean": 4.07, "tensor": [[4.13, 0.09, -0.46], [-0.08, 3.94, 0.3], [0.54, -0.25, 4.14]]}, {"site": "Fe3", "mean": 4.08, "tensor": [[4.12, -0.08, -0.54], [-0.08, 4.0, 0.08], [0.59, 0.08, 4.1]]}, {"site": "P1", "mean": 4.03, "tensor": [[4.16, 0.06, 0.6], [-0.3, 3.89, 0.58], [-0.81, -0.33, 4.04]]}, {"site": "P2", "mean": 4.07, "tensor": [[4.28, 0.15, 0.46], [0.18, 3.81, -0.6], [-0.78, 0.3, 4.11]]}, {"site": "P3", "mean": 4.08, "tensor": [[4.17, -0.63, -0.16], [0.61, 3.95, 0.26], [-0.49, -0.4, 4.11]]}, {"site": "P4", "mean": 4.14, "tensor": [[4.09, 0.3, 0.59], [-0.25, 4.56, -0.17], [0.05, 0.3, 3.77]]}, {"site": "P5", "mean": 4.1, "tensor": [[4.07, 0.41, 0.6], [-0.37, 4.53, -0.41], [0.05, 0.35, 3.71]]}, {"site": "P6", "mean": 4.16, "tensor": [[4.08, -0.3, 0.56], [0.26, 4.59, -0.04], [0.11, -0.16, 3.81]]}, {"site": "P7", "mean": 4.05, "tensor": [[4.08, 0.73, 0.06], [-0.69, 3.94, -0.15], [-0.57, 0.29, 4.14]]}, {"site": "P8", "mean": 4.08, "tensor": [[4.21, -0.59, -0.09], [0.55, 3.94, 0.21], [-0.51, -0.39, 4.1]]}, {"site": "P9", "mean": 4.0, "tensor": [[4.17, -0.05, 0.56], [-0.27, 3.78, 0.7], [-0.85, -0.31, 4.06]]}, {"site": "O1", "mean": -1.75, "tensor": [[-2.7, 0.49, 0.47], [0.66, -1.21, -0.29], [0.64, -0.2, -1.35]]}, {"site": "O2", "mean": -1.79, "tensor": [[-2.68, -0.69, 0.6], [-0.66, -1.28, 0.3], [0.72, 0.22, -1.41]]}, {"site": "O3", "mean": -1.79, "tensor": [[-2.74, -0.55, 0.67], [-0.69, -1.27, 0.23], [0.68, 0.34, -1.35]]}, {"site": "O4", "mean": -1.8, "tensor": [[-1.2, 0.03, -0.01], [-0.1, -1.79, 1.15], [0.21, 1.0, -2.42]]}, {"site": "O5", "mean": -1.77, "tensor": [[-1.24, -0.05, 0.02], [0.12, -1.92, -1.05], [0.25, -0.99, -2.16]]}, {"site": "O6", "mean": -1.78, "tensor": [[-1.19, -0.06, 0.04], [0.23, -1.96, -0.97], [0.17, -1.15, -2.2]]}, {"site": "O7", "mean": -1.79, "tensor": [[-1.63, -0.73, -0.73], [-0.65, -1.96, -0.83], [-0.62, -0.79, -1.79]]}, {"site": "O8", "mean": -1.77, "tensor": [[-1.64, 0.56, -0.8], [0.7, -1.79, 0.81], [-0.67, 0.55, -1.88]]}, {"site": "O9", "mean": -1.79, "tensor": [[-1.69, 0.64, -0.87], [0.69, -1.79, 0.83], [-0.75, 0.65, -1.9]]}, {"site": "O10", "mean": -1.92, "tensor": [[-2.02, 1.24, 0.48], [1.14, -2.54, -0.62], [0.51, -0.6, -1.19]]}, {"site": "O11", "mean": -1.86, "tensor": [[-1.28, 0.25, -0.78], [0.37, -1.34, 0.81], [-0.54, 0.76, -2.98]]}, {"site": "O12", "mean": -1.86, "tensor": [[-1.35, -0.28, -0.73], [-0.39, -1.4, -0.84], [-0.6, -0.79, -2.83]]}, {"site": "O13", "mean": -1.88, "tensor": [[-2.0, -1.27, 0.13], [-1.14, -2.47, 0.19], [0.37, 0.32, -1.16]]}, {"site": "O14", "mean": -1.9, "tensor": [[-2.15, 1.3, 0.09], [1.21, -2.42, -0.13], [0.33, -0.31, -1.13]]}, {"site": "O15", "mean": -1.88, "tensor": [[-2.11, -1.25, 0.07], [-1.18, -2.36, 0.09], [0.34, 0.28, -1.16]]}, {"site": "O16", "mean": -1.83, "tensor": [[-1.33, -0.24, -0.74], [-0.36, -1.36, -0.76], [-0.55, -0.72, -2.82]]}, {"site": "O17", "mean": -1.9, "tensor": [[-1.97, -1.18, 0.45], [-1.1, -2.56, 0.58], [0.52, 0.55, -1.17]]}, {"site": "O18", "mean": -1.9, "tensor": [[-2.12, 1.22, 0.38], [1.19, -2.47, -0.46], [0.46, -0.52, -1.11]]}, {"site": "O19", "mean": -1.76, "tensor": [[-1.62, -0.71, -0.7], [-0.58, -1.93, -0.77], [-0.62, -0.77, -1.73]]}, {"site": "O20", "mean": -1.77, "tensor": [[-1.65, 0.59, -0.79], [0.69, -1.8, 0.82], [-0.7, 0.59, -1.86]]}, {"site": "O21", "mean": -1.77, "tensor": [[-1.25, -0.08, 0.05], [0.23, -1.97, -0.97], [0.2, -1.08, -2.08]]}, {"site": "O22", "mean": -1.8, "tensor": [[-1.65, -0.72, -0.71], [-0.67, -1.96, -0.82], [-0.63, -0.76, -1.8]]}, {"site": "O23", "mean": -1.78, "tensor": [[-1.19, 0.05, 0.04], [-0.2, -1.88, 1.03], [0.17, 1.08, -2.26]]}, {"site": "O24", "mean": -1.79, "tensor": [[-1.23, 0.02, 0.03], [-0.1, -1.86, 1.13], [0.24, 0.96, -2.28]]}, {"site": "O25", "mean": -1.78, "tensor": [[-2.7, -0.52, 0.68], [-0.62, -1.24, 0.24], [0.7, 0.32, -1.4]]}, {"site": "O26", "mean": -1.74, "tensor": [[-2.73, 0.33, 0.53], [0.63, -1.2, -0.21], [0.6, -0.28, -1.3]]}, {"site": "O27", "mean": -1.75, "tensor": [[-2.66, 0.53, 0.49], [0.65, -1.21, -0.29], [0.66, -0.17, -1.38]]}]}, "structure": {"cell": {"a": 13.205, "b": 19.171, "c": 9.456, "beta": 126.96}, "sites": [["Fe", "4a", 0, 0.0786, 0], ["Fe", "4a", 0.0022, 0.4108, 0.0027], ["Fe", "4a", 0.4811, 0.2564, 0.9662], ["P", "4a", 0.1295, 0.1949, 0.3043], ["P", "4a", 0.131, 0.1365, 0.8134], ["P", "4a", 0.1442, 0.4728, 0.8358], ["P", "4a", 0.2245, 0.3552, 0.708], ["P", "4a", 0.2522, 0.3136, 0.256], ["P", "4a", 0.266, 0.0206, 0.7769], ["P", "4a", 0.3479, 0.1379, 0.6556], ["P", "4a", 0.352, 0.1989, 0.1529], ["P", "4a", 0.3627, 0.469, 0.6765], ["O", "4a", 0.0184, 0.2132, 0.3006], ["O", "4a", 0.0314, 0.1084, 0.8261], ["O", "4a", 0.0477, 0.4644, 0.8683], ["O", "4a", 0.0883, 0.1688, 0.6427], ["O", "4a", 0.1004, 0.1622, 0.1405], ["O", "4a", 0.1265, 0.4691, 0.2187], ["O", "4a", 0.1294, 0.3073, 0.565], ["O", "4a", 0.1329, 0.3365, 0.0843], ["O", "4a", 0.1511, 0.0141, 0.1232], ["O", "4a", 0.1523, 0.401, 0.761], ["O", "4a", 0.2168, 0.1435, 0.4647], ["O", "4a", 0.2163, 0.1912, 0.9675], ["O", "4a", 0.2209, 0.26, 0.3548], ["O", "4a", 0.232, 0.0772, 0.8652], ["O", "4a", 0.2622, 0.4079, 0.6158], ["O", "4a", 0.2813, 0.4763, 0.021], ["O", "4a", 0.3329, 0.0625, 0.709], ["O", "4a", 0.3348, 0.2712, 0.2159], ["O", "4a", 0.3383, 0.3672, 0.3875], ["O", "4a", 0.3399, 0.3254, 0.8723], ["O", "4a", 0.3546, 0.1903, 0.7773], ["O", "4a", 0.3654, 0.0225, 0.4297], ["O", "4a", 0.3743, 0.1428, 0.2775], ["O", "4a", 0.3958, 0.5013, 0.3451], ["O", "4a", 0.4514, 0.21, 0.1268], ["O", "4a", 0.4544, 0.1377, 0.6417], ["O", "4a", 0.4718, 0.4462, 0.6792]], "relaxed_in": "r²SCAN+U (U = 2.5 eV on Fe)", "starting_structure": "a measured one from the Crystallography Open Database"}, "ground_state": {"method": "r²SCAN+U", "program": "dft", "energy_above_hull_meV_per_atom": 0, "magnetic_order": "antiferromagnetic"}, "run_times": {"this_property": ["HSE06 single point (78 atoms, 4 k-points, spin-polarised): 1.9 min on 16 vCPUs (AMD EPYC).", "HSE06 DFPT permittivity and Born charges with their ground state (78 atoms, 4 k-points, spin-polarised): 59 min on 32 vCPUs (AMD EPYC).", "Together these used 32 vCPU-hours."]}}